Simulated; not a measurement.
{"formula": "PbAlCl5", "space_group": "C2/c", "property": "relaxed structure and formation energy", "method": {"name": "r²SCAN+rVV10", "program": "dft"}, "notes": ["The values with spin–orbit coupling rest on a further run, with no atom moved. All the others leave it out. In our tests on four compounds of Pb, formation energies lay 0.12 eV per atom below measured enthalpies on average without the coupling, and 0.03 below with it.", "The hull is built from a list of measured and predicted phases of these elements, in the same method. Most of those were relaxed by a learned potential and then loosely by DFT, which in a few left the potential's cell as it was.", "Without spin–orbit coupling, which lowers free atoms of Tl, Pb, Bi and Po, the cohesive energy is too high.", "A label such as Cl1 counts that element's sites, in the structure's order.", "The formation energy is relative to fcc Pb, fcc Al and Cl₂ molecules.", "Our list of phases has no other structure of this formula, so none was compared.", "Without spin–orbit coupling, the gap in r²SCAN+rVV10 of a halide of Tl or Pb is typically about 10% too narrow.", "With spin–orbit coupling a gap in r²SCAN+rVV10 is usually too narrow, so it needn't be nearer the real one than the gap without."], "values": {"formation_energy_eV_per_atom": -1.602, "energy_above_hull_meV_per_atom": 89, "cohesive_energy_eV_per_atom": 3.52, "band_gap_eV": 3.57, "gap_is_direct": false, "least_direct_gap_eV": 3.58, "density_g_per_cm3": 3.08, "volume_Å3_per_atom": 31.67, "magnetic_order": "none", "formation_energy_with_spin_orbit_eV_per_atom": -1.556, "band_gap_with_spin_orbit_eV": 2.75, "least_direct_gap_with_spin_orbit_eV": 2.75, "dimensions_of_bonding": 3, "is_polar": false, "nearest_neighbours_Å": {"Al–Cl": 2.15, "Pb–Cl": 2.75}, "neighbours": {"Pb": "6 Cl (2 at 2.75, 2 at 2.93 and 2 at 2.98 Å) [PbCl₆ octahedron, angles 82 to 98°]", "Al": "4 Cl at 2.15 Å [AlCl₄ tetrahedron, angles 106 to 114°]", "Cl1": "2 Pb at 2.75 Å (142° apart)", "Cl2": "1 Al at 2.15 Å and 1 Pb at 2.98 Å (Al–Cl–Pb 137°)", "Cl3": "1 Al at 2.15 Å and 1 Pb at 2.93 Å (Al–Cl–Pb 129°)"}, "lowest_mixture_of_other_formulas": [{"formula": "PbAl2Cl8", "space_group": "P2/c", "share_of_atoms": 0.786, "formation_energy_eV_per_atom": -1.752, "structure_is_by_analogy": true}, {"formula": "PbCl2", "space_group": "Pnma", "share_of_atoms": 0.214, "formation_energy_eV_per_atom": -1.464, "structure_is_from": "the Materials Project"}], "energy_above_that_mixture_meV_per_atom": 89}, "structure": {"cell": {"a": 10.351, "b": 9.38, "c": 10.408, "beta": 118.64}, "sites": [["Pb", "4a", 0, 0, 0], ["Al", "4e", 0, 0.4284, 0.25], ["Cl", "4e", 0, 0.9035, 0.25], ["Cl", "8f", 0.0331, 0.304, 0.437], ["Cl", "8f", 0.1869, 0.4332, 0.8167]], "relaxed_in": "r²SCAN+rVV10", "before_relaxation": {"source": "a calculated one from the Alexandria database", "space_group": "C2/c", "cell": {"a": 10.75, "b": 10.001, "c": 10.512, "beta": 119.81}, "sites": [["Pb", "4a", 0, 0, 0], ["Al", "4e", 0, 0.4074, 0.25], ["Cl", "4e", 0, 0.9057, 0.25], ["Cl", "8f", 0.0289, 0.2894, 0.4353], ["Cl", "8f", 0.1821, 0.4603, 0.8205]]}}, "notes_on_the_results": {"notes": ["DFT reaches this structure both by itself and after a learned potential has taken the relaxation's first steps. No distortion of lower symmetry was looked for, except any that an order of spins or orbitals brings, so the crystal may be unstable against one.", "Through its 6 Cl, Pb shares corners with 2 Pb (Pb–Cl–Pb 142°) and 4 Al. Through its 4 Cl, Al shares corners with 4 Pb.", "No moments survive from a start with parallel spins.", "The band gap is indirect, from a point near k = (0, 0.45, 0) to a point near k = (0, 0.17, 0). At their nearest, the two edges' k-points lie 0.19 Å⁻¹ apart. The least direct gap lies at a point near k = (0, 0.25, 0). Here k is in the reciprocal axes of the conventional cell."], "on_the_method": {"known_error": "On compounds with a large volume per atom in our tests, it missed measured formation enthalpies by 0.06 eV per atom and volumes by 1.7% on average. Its competing phases and elements may have used any of our builds. Put on one zero, their energies agreed within 0.13 meV per atom in nine of ten, but about one magnetic run in fifty ended in another state."}}, "run_times": {"relaxation_and_ground_state": ["The learned potential PET-MAD, first guess at the structure, which DFT may not use (14 atoms): 13 s on 4 vCPUs (AMD EPYC).", "r²SCAN+rVV10 single point, 2 runs (14 atoms, spin-polarised): 7 s (3×3×3 k-mesh) and 11 s (30 k-points) on 16 vCPUs (Intel Xeon).", "r²SCAN+rVV10 single point (14 atoms, 18 k-points): 5 s on 4 vCPUs (AMD EPYC).", "r²SCAN+rVV10 relaxation, 4 runs (14 atoms): from 9 s to 11 s (both of those: 18 k-points, 5 steps) on 16 vCPUs (Intel Xeon), summing to 39 s.", "r²SCAN+rVV10 single point with band energies, 2 runs (14 atoms, 30 k-points): 9 s (bands at 42 k-points) and 14 s (bands at 35 k-points) on 16 vCPUs (Intel Xeon).", "r²SCAN+rVV10+SOC single point with band energies, 2 runs (14 atoms, 18 k-points): 14 s (bands at 13 k-points) and 18 s (with a search for the band edges over many further k-points) on 16 vCPUs (Intel Xeon).", "Together these used 31 vCPU-minutes."]}}